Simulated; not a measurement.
{"formula": "Sr2U3S8", "space_group": "C2/m", "property": "plasma frequency and Fermi velocity", "method": {"name": "r²SCAN+rVV10", "program": "The DFT code and BoltzTraP2 26.3.1", "known_error": "In our tests on 28 metals, its plasma frequencies missed the measured ones by 13% in the median and were mostly too high, most of all in the magnets Fe and FeSn, at 1.7 and 2.6 times the measured."}, "notes": ["BoltzTraP2 interpolated the bands from 433 irreducible k-points. The sums over the Fermi surface are at 300 K, without spin–orbit coupling. The plasma frequency is Drude's, unscreened. All electrons are taken to have one mean free path λ, which isn't calculated. Correlations that make electrons heavier are left out.", "In reality an actinide's 5f bands are much changed by spin–orbit coupling and by correlation, which are left out, so these figures are only a rough guide wherever those bands reach the Fermi level.", "These are the figures of the magnetic order that is given, and can change much with that order.", "The remaining notes are on the crystal's structure and ground state.", "A partly filled 5f shell has several states in r²SCAN, and a calculation can end in one that is up to 0.1 eV per atom above the lowest, with another gap and another ranking of the magnetic orders.", "The ground state's moments on uranium are the spins alone, without the orbital moments that spin–orbit coupling brings. The real moments on uranium, and their order, may be quite different, or they may vanish.", "r²SCAN puts the filled 5f levels of uranium too high and the empty ones too low, which can close a gap, and then makes its magnetic order unreliable.", "r²SCAN+rVV10 can give a metal moments that are too large, or that the real one lacks, and can choose the wrong order."], "caution": "Some of these results are doubtful; see the notes after them.", "values": {"plasma_frequency_eV": 0.5, "rms_fermi_velocity_1e5_m_per_s": 1.01, "resistivity_times_mean_free_path_1e-16_ohm_m2": 232, "lowest_plasma_frequency_eV": 0.06, "highest_plasma_frequency_eV": 0.78, "resistivity_times_mean_free_path_along_best_axis_1e-16_ohm_m2": 108, "resistivity_times_mean_free_path_along_worst_axis_1e-16_ohm_m2": null, "spin_polarisation_of_current_percent": 100}, "structure": {"cell": {"a": 14.219, "b": 8.151, "c": 6.903, "beta": 110.35}, "sites": [["Sr", "4i", 0.2732, 0, 0.844], ["U", "2a", 0, 0, 0], ["U", "4h", 0, 0.259, 0.5], ["S", "4i", 0.1062, 0, 0.4152], ["S", "4i", 0.3874, 0, 0.5559], ["S", "8j", 0.1133, 0.2252, 0.9011]], "relaxed_in": "r²SCAN+rVV10", "starting_structure": "a calculated one from the Alexandria database"}, "ground_state": {"method": "r²SCAN+rVV10", "program": "dft", "energy_above_hull_meV_per_atom": 98, "magnetic_order": "ferromagnetic", "kind_of_order_is_decided_in_this_method": false}, "notes_on_the_results": {"notes": ["The plasma frequency is 0.78 eV along b, 0.38 along c and 0.06 normal to the bc plane, with a root mean square of 0.50.", "The resistivity times λ is 108 × 10⁻¹⁶ Ω m² along b, 275 along c and 14000 normal to the bc plane, with a harmonic mean of 232. A product of over 999 isn't given as a value, since it is only rough, and the k-mesh's noise can make it far too low.", "The mean plasma frequency is 0.50 eV for the majority spin and 0.00 eV for the minority spin, which add in squares. In these sums the two spins have 0.27 and 0.00 states per eV and atom. With one relaxation time, the current's spin polarisation is 100%, in favour of the majority spin.", "A plasma frequency under 0.2 eV may be mostly the k-mesh's noise.", "The remaining notes are on the crystal's structure and ground state.", "The magnetic order is undecided, since the lowest states are too close to rank with confidence."]}, "run_times": {"this_property": ["r²SCAN+rVV10 single point with band energies, 5 runs (13 atoms, 256 k-points, spin-polarised): from 59 s (bands at 66 k-points) to 91 s (bands at 320 k-points) on 16 vCPUs (Intel Xeon), summing to 5.9 min.", "BoltzTraP2, band interpolation and Boltzmann transport, 3 runs (13 atoms, 5 bands): from 3 s (66 irreducible k-points) to 4 s (433 irreducible k-points) on 4 vCPUs (AMD EPYC), summing to 11 s.", "Together these used 95 vCPU-minutes."]}}